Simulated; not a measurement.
{"formula": "WMo3Se2S6", "space_group": "P-6m2", "property": "effective masses", "method": {"name": "r²SCAN+rVV10 without spin–orbit coupling or phonons, as the bare bands' conductivity masses, averaged over each edge's carriers at 300 K", "program": "The DFT code and BoltzTraP2 26.3.1", "known_error": "In our tests against HSE06 with spin–orbit coupling, r²SCAN's mean masses were 8% off for the electrons of 12 semiconductors and 13% off for the holes of nine, which were mostly too light."}, "notes": ["A carrier's mass is the harmonic mean over directions.", "The distance to the next band is the least at one k-point, among the states within 0.1 eV of the edge.", "Spin–orbit coupling on its heavy atoms can change the masses markedly.", "Values are capped at 50 mₑ. A heavier mass is only rough, and the interpolation's noise can make it far too light.", "The remaining notes are on the crystal's structure and ground state.", "With spin–orbit coupling a gap in r²SCAN+rVV10 is usually too narrow, so it needn't be nearer the real one than the gap without."], "caution": "The crystal's structure or ground state is in some doubt; see the notes after the results.", "structure": {"cell": {"a": 3.205, "c": 25.216}, "sites": [["W", "1a", 0, 0, 0], ["Mo", "1b", 0, 0, 0.5], ["Mo", "2h", "1/3", "2/3", 0.2545], ["Se", "2h", "1/3", "2/3", 0.0674], ["S", "2g", 0, 0, 0.1932], ["S", "2g", 0, 0, 0.3158], ["S", "2h", "1/3", "2/3", 0.4387]], "relaxed_in": "r²SCAN+rVV10", "starting_structure": "a calculated one from the Alexandria database"}, "values": {"electron_mass_mₑ": 0.67, "electron_masses_by_direction_mₑ": {"in the ab plane": 0.45, "along c": "over 50"}, "electron_density_of_states_mass_mₑ": 2.6, "effective_density_of_conduction_states_at_300_K_per_cm3": 1.1e+20, "conduction_bottom_at": "K", "distance_to_the_next_conduction_band_eV": 0.0, "hole_mass_mₑ": 0.83, "hole_masses_by_direction_mₑ": {"in the ab plane": 0.57, "along c": 12}, "hole_density_of_states_mass_mₑ": 1.6, "effective_density_of_valence_states_at_300_K_per_cm3": 5.3e+19, "valence_top_at": "K", "distance_to_the_next_valence_band_eV": 0.06}, "ground_state": {"method": "r²SCAN+rVV10", "program": "dft", "energy_above_hull_meV_per_atom": 26, "magnetic_order": "none"}, "notes_on_the_results": {"notes": ["Electrons, whose edge lies at K: 0.45 mₑ in the ab plane and over 710 along c, with a harmonic mean of 0.67. Their density-of-states mass, with all bands and valleys, is 2.64 mₑ. Three bands meet at the edge, to within 5 meV.", "The remaining notes are on the crystal's structure and ground state.", "The crystal's relaxation began in space group P3m1 with 12 atoms in the primitive cell, and ended within 0.03 Å of the higher symmetry of space group P-6m2.", "Another structure of this formula, one from the Materials Project in space group P3m1, lies 16 meV per atom below the crystal.", "At its size, the gap in r²SCAN+rVV10 is typically 20 to 40% too narrow, by our tests, and can be under half the real one."]}, "run_times": {"this_property": ["r²SCAN+rVV10 single point with band energies, 5 runs (12 atoms, 200 k-points): from 13 s (bands at 42 k-points) to 44 s (bands at 320 k-points) on 16 vCPUs (AMD EPYC), summing to 1.9 min.", "r²SCAN+rVV10 single point with band energies, 2 runs (12 atoms, 200 k-points): 14 s (bands at 2 k-points) and 17 s (bands at 5 k-points) on 4 vCPUs (AMD EPYC).", "BoltzTraP2, band interpolation and Boltzmann transport (12 atoms, 6 bands, 195 irreducible k-points): 17 s on 4 vCPUs (AMD EPYC).", "Together these used 34 vCPU-minutes."]}}